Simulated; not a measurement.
{"material": "amorphous Mg₆₀Ni₂₁Al₁₉", "nominal_atomic_percent": {"Al": 19.0, "Mg": 60.0, "Ni": 21.0}, "how_its_cells_were_made": "The learned potential PET-MAD-S 1.6 cooled 6 melts of about 100 atoms (starting temperature 1400 to 1700 K) at 15 to 18 K/ps, with its pressure corrected to DFT's, to 45% of their starting temperature, and then to 300 K in a few ps. VASP, in r²SCAN at one k-point, without spin, then relaxed each glass's atoms and volume at 0 K. So fast a quench leaves more disorder than a real glass has, and the composition may really crystallise or unmix.", "cells": 6, "density": {"method": "The volume that VASP's r²SCAN gave after the learned potential's quench.", "known_error": "Against 31 measured amorphous metals it was 3% high on average, and its root-mean-square error in a change was 9%.", "g_per_cm3": 2.94}, "resistivity": {"method": "Calculated by the Kubo–Greenwood formula, in r²SCAN without spin, by our plane-wave PAW DFT code, at 500 eV on a shifted 3×3×3 mesh. The formula's delta function is broadened to a half-width of 0.1 eV at 1/e of its height. The cells' conductivities are averaged over the axes and then over the cells. The structure is VASP's relaxed one, with no thermal motion, so the temperature enters only by the Fermi function. Spin–orbit coupling, localisation beyond the cell, and a real sample's impurities, voids and surfaces are left out.", "known_error": "It narrowly missed our bar on 93 measured amorphous metals with under 40% of Mn, Fe and Co. It was about 10% low on average, and the root-mean-square error of the logarithm was 26% (32% among films), against 53% for one constant. By a split made afterwards, the 71 that are based on transition metals give 21% against 28%, with 83% of clearly different pairs in the right order, where our bar is 85%. All ten that measure over 300 µΩ cm came out at 0.4 to 0.7 of that. Only one of the 93 held nitrogen, and none was a boride or phosphide of an early transition metal.", "numerical_tests": "In tests on other cells, a 4×4×4 mesh moved seven resistivities by −2 to +7%. In PBEsol, 200 atoms moved three glasses' by about 1%, and raised a better conductor's by 19%. Our own sum on VASP's matrix elements agreed within 3% in three cells, in r²SCAN and PBEsol.", "cautions": ["Some of these results are doubtful; see the notes after them."], "at_300_k_microohm_cm": 92.1, "its_standard_error_over_the_cells": 5.0, "by_cell_microohm_cm": {"1": 85.1, "2": 94.6, "3": 103.0, "4": 77.7, "5": 110.0, "6": 89.4}, "at_other_broadenings_microohm_cm": {"0.05 eV": 102.0, "0.2 eV": 91.3, "0.4 eV": 92.9}, "notes_on_the_results": {"cautions": ["In cells 1, 2, 3, 4, 5 and 6, the program found no broadening at which the conductivity is level at 300 K.", "Among the 16 checked alloys that were calculated at under 100 µΩ cm, one constant did nearly as well as this method (27% against 24%), and so good a conductor can need a larger cell."]}}, "thermal_conductivity": {"method": "The electrons' part is from the same Kubo–Greenwood sums, in r²SCAN without spin, by our plane-wave PAW DFT code. The vibrations' part is by the harmonic theory of Allen and Feldman, in r²SCAN without spin, by our plane-wave PAW DFT code. That relaxed the atoms of cells 1 and 2 again, and found the force constants by perturbation theory, at 500 eV and Γ with the levels smeared by 0.2 eV. They were interpolated to 4×4×4 wavevectors, and the theory's delta function was given a standard deviation of 0.64 to 0.66 meV. The structure is frozen at every temperature. Anharmonicity and the long free paths of sound waves are left out.", "known_error": "It failed our check on 17 totals from laboratories, with a root-mean-square error of the logarithm of 44%, against 42% for a guess from one resistivity for all. Without one paper's three Fe–Sn films, whose values are indirect, those are 27 and 39%. By a split made afterwards, the seven non-magnetic ones, all bulk glasses of Zr or Pd, give 9 and 15%, but are too few to judge by. The electrons' part has the resistivity's error. In five non-magnetic glasses the vibrations' part was 0.4 to 0.8 of what the measured total leaves after the Wiedemann–Franz law. Only room temperature was compared.", "total_at_300_k_w_per_m_k": 8.62, "electrons_part_at_300_k_w_per_m_k": 7.94, "their_lorenz_number_v2_per_k2": 2.44e-08, "vibrations_part_at_300_k_w_per_m_k": 0.68, "total_by_temperature_w_per_m_k": {"100 K": 3.13, "150 K": 4.58, "200 K": 5.96, "250 K": 7.3, "300 K": 8.62, "400 K": 11.3, "500 K": 14.0, "600 K": 16.8}}, "thermopower": {"method": "The same Kubo–Greenwood sums, in r²SCAN without spin, by our plane-wave PAW DFT code.", "known_error": "It isn't converged in the mesh or the broadening, and halving or doubling that flipped its sign in about a third of 270 alloys. In three papers' nine glasses, eight of them based on Ca or Ga, its sign was right, and its root-mean-square error was 4 µV/K, against 6 for guessing zero. It didn't follow their changes with composition.", "at_300_k_microvolt_per_k": -6.2, "its_standard_error_over_the_cells": 1.0, "at_other_broadenings_microvolt_per_k": {"0.05 eV": -13.4, "0.2 eV": -2.6}}, "density_of_states": {"method": "Our sums over the same levels, in r²SCAN without spin, by our plane-wave PAW DFT code, each broadened by exp(−x²/s²) with s = 0.15 eV, and counting both spins.", "known_error": "It wasn't checked against measurements. A measured Sommerfeld coefficient is larger than the bare one, by the electrons' coupling to vibrations and spins.", "at_the_fermi_level_per_ev_and_atom": 0.35, "bare_sommerfeld_coefficient_mj_per_k2_and_mole_of_atoms": 0.84, "by_depth_below_the_fermi_level_per_ev_and_atom": {"0.5 eV": 0.45, "1 eV": 0.7, "1.5 eV": 1.24, "2 eV": 1.31, "2.5 eV": 0.99, "3 eV": 0.61, "3.5 eV": 0.41, "4 eV": 0.34, "4.5 eV": 0.27, "5 eV": 0.24, "5.5 eV": 0.2, "6 eV": 0.17, "6.5 eV": 0.14, "7 eV": 0.13, "7.5 eV": 0.1, "8 eV": 0.09}}, "thermodynamics": {"method": "Our harmonic sums over the modes of cells 1 and 2, in r²SCAN without spin, by our plane-wave PAW DFT code, at constant volume and with no part for electrons or spins.", "known_error": "They weren't checked against measurements. They leave out anharmonicity, expansion, the glass transition and the configurational entropy.", "heat_capacity_j_per_g_k": {"100 K": 0.416, "150 K": 0.565, "200 K": 0.643, "250 K": 0.686, "300 K": 0.712, "400 K": 0.74, "500 K": 0.753, "600 K": 0.761}, "vibrational_entropy_at_300_k_j_per_k_and_mole_of_atoms": 29.5, "zero_point_energy_mev_per_atom": 37.7}, "run_times": ["r²SCAN ground state and Kubo–Greenwood sums in our DFT code, 6 runs (98 to 102 atoms): 151 to 191 s each on 16 vCPUs (AMD EPYC).", "r²SCAN relaxation, perturbation theory and Allen–Feldman sums in our DFT code, 2 runs (98 to 102 atoms): 636 to 717 s each on 16 vCPUs (AMD EPYC)."]}